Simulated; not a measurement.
{"formula": "SnO", "space_group": "P2_12_12_1", "property": "band gap under pressure", "method": {"name": "r²SCAN, from cells of slightly less and more volume with the shape and atoms relaxed, at 0 K", "program": "dft", "known_error": "In our tests of r²SCAN on nine mostly stiff crystals without moments, the gap's dE/d ln V was on average 1.0 eV from the measured one and its dE/dP 7 meV per GPa, though a soft crystal's error per GPa can be many times that."}, "notes": ["The slopes leave out spin–orbit coupling, which can change them."], "caution": "The crystal's structure or ground state is in some doubt; see the notes after the results.", "structure": {"cell": {"a": 4.979, "b": 5.519, "c": 11.438}, "sites": [["Sn", "4a", 0.148, 0.0026, 0.4841], ["Sn", "4a", 0.2106, 0.6855, 0.7511], ["O", "4a", 0.0111, 0.0465, 0.3088], ["O", "4a", 0.1931, 0.6537, 0.9376]], "relaxed_in": "r²SCAN", "starting_structure": "a calculated one from the Alexandria database"}, "values": {"gap_slope_with_pressure_meV_per_GPa": -267, "gap_slope_with_log_volume_eV": 6.53, "least_direct_gap_slope_with_log_volume_eV": 6.53, "hydrostatic_bulk_modulus_GPa": 24.5}, "measured": ["Measured on SnO (P4/nmm): bulk modulus 35 GPa (powder, energy-dispersive X-ray diffraction under pressure).", "Measured on SnO (P4/nmm): bulk modulus 35 GPa."], "ground_state": {"method": "r²SCAN", "program": "dft", "energy_above_hull_meV_per_atom": 111, "band_gap_eV": 0.93, "band_gap_with_spin_orbit_eV": 0.92, "magnetic_order": "none"}, "notes_on_the_results": {"notes": ["With 2% less and more volume (steps of 0.02 in ln V), and the shape and atoms relaxed, the pressure changes by +0.53 and −0.45 GPa, which is a bulk modulus of 24.5 GPa. Each 1% of volume changes a by 0.39%, b by 0.45% and c by 0.15%.", "The r²SCAN gap changes by −131 meV when squeezed and by +130 meV when stretched, so dE/d ln V is 6.53 eV and dE/dP is −267.2 meV per GPa.", "The gap stays direct, so the least direct gap has nearly the same slope.", "The remaining notes are on the crystal's structure and ground state.", "Another structure of this formula, a measured one (COD 1100021) in space group P4/nmm, lies 71 meV per atom below the crystal.", "At its size, the gap in r²SCAN is typically 20 to 40% too narrow, by our tests, and can be under half the real one."]}, "run_times": {"this_property": ["r²SCAN relaxation in a fixed cell, 8 runs (16 atoms, 144 k-points): from 16 s (2 steps) to 33 s (5 steps) on 16 vCPUs (AMD EPYC), summing to 3.1 min.", "r²SCAN single point with band energies, 2 runs (16 atoms, 80 k-points, bands at 33 k-points): 10 to 11 s each on 16 vCPUs (AMD EPYC).", "r²SCAN single point with band energies (16 atoms, 36 k-points, bands at 33 k-points): 27 s on 4 vCPUs (AMD EPYC).", "Together these used 58 vCPU-minutes."]}}